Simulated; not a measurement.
{"formula": "ThC2", "space_group": "C2/c", "property": "relaxed structure and ground state", "method": {"name": "optB86b-vdW", "program": "VASP 6.6.1", "in_general": "The crystal is relaxed with density functional theory in VASP, a plane-wave PAW code, using optB86b-vdW, a nonlocal van der Waals functional, with spin. DFT starts from a learned potential's guess (PET-MAD or PET-OMat) where that lies near the starting structure, and from the starting structure too where the guess goes far. A few collinear magnetic orders are tried wherever a moment survives, and the relaxation keeps the starting symmetry unless such an order lowers it. All this is at 0 K, for perfectly ordered crystals, without zero-point energy, spin–orbit coupling or a Hubbard U. VASP gives the energies, forces and stresses, and our own optimiser moves the atoms and the cell, with the stress corrected for the finite cutoff."}, "notes": ["Thorium has no stable isotope, so this crystal is radioactive."], "structure": {"cell": {"a": 6.705, "b": 4.241, "c": 6.692, "beta": 103.86}, "sites": [["Th", "4e", 0, 0.2025, 0.25], ["C", "8f", 0.1989, 0.3699, 0.9475]], "relaxed_in": "optB86b-vdW", "starting_structure": "a calculated one from the Materials Project", "before_relaxation": {"space_group": "C2/c", "cell": {"a": 6.728, "b": 4.269, "c": 6.728, "beta": 103.74}, "sites": [["Th", "4e", 0, 0.2111, 0.25], ["C", "8f", 0.1994, 0.3677, 0.9469]]}}, "values": {"volume_Å3_per_atom": 15.4, "density_g_per_cm3": 9.21, "formation_energy_eV_per_atom": -0.335, "band_gap_eV": 0.0, "magnetic_order": "none"}, "notes_on_the_results": {"notes": ["Relaxed ThC₂: space group C2/c, 6 atoms in the primitive cell, 15.40 Å³ per atom, 9.21 g/cm³", "Neighbours: Th has 10 C at 2.44 to 2.93 Å and 6 Th (2 at 3.76 and 4 at 3.97 Å). C has 1 C at 1.33 Å and 5 Th at 2.44 to 2.93 Å.", "Formation energy: −0.335 eV per atom, from fcc Th (space group Fm-3m) and graphite (space group P6_3/mmc).", "Magnetism: no moments. No lower state came from starting with parallel spins.", "Band gap (optB86b-vdW): none, so it is a metal. The density of states at the Fermi level, averaged over about 0.1 eV, is 0.38 per eV per atom."]}, "run_times": {"this_calculation": ["VASP, optB86b-vdW single point, 4 runs (6 atoms): from 33 s (63 k-points, spin-polarised, light settings) to 74 s (500 k-points) on 16 vCPUs, summing to 3.6 min.", "The learned potential PET-OMat, finite-difference Hessian to precondition DFT's relaxation, 2 runs (6 atoms): 8 s each on 4 vCPUs (Intel Xeon).", "VASP, optB86b-vdW relaxation, 2 runs (6 atoms): 2.3 min (240 k-points, 5 steps) and 3.4 min (500 k-points, 3 steps) on 16 vCPUs.", "VASP, optB86b-vdW single point with band energies (6 atoms, 500 k-points, bands at 356 k-points): 90 s on 16 vCPUs (AMD EPYC).", "Together these used 2.9 vCPU-hours."]}}